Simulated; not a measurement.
{"formula": "SrBi2Ta2O9", "space_group": "Cmc2_1", "property": "point defect", "of": {"defect": "Bi on Ta's site"}, "method": {"name": "r²SCAN supercell at one k-point, searched from several starting structures in PBEsol, corrected for its size, and set against HSE06's band edges, with the energies of the states that are stable or nearly so from a larger supercell of 252 atoms", "program": "VASP 6.6.1, with our DFT code for the band edges and the permittivity, and pydefect 0.10.1 for the correction", "known_error": "This sort of defect wasn't checked systematically, but donors' levels deeper than 0.1 eV were 0.4 eV from measured ones on average, and anion vacancies' 0.6 eV; formation energies were 0.5 eV off for Schottky and Frenkel pairs, nearly all in halides, and a like calculation of neutral oxygen vacancies was 0.8 eV off; those tests had no larger supercell."}, "notes": ["Charges from +2 to −2 were calculated, in a supercell of 112 atoms whose images lie 11.1 Å apart. There, at one mean-value k-point, away from Γ, VASP relaxed 45 defect structures with PBEsol, and then, with r²SCAN, the best at each charge that the defect held. A relaxation stops, often at its first step in the second functional, once it is predicted to gain under 4 meV more in the first or 8 meV in the second, and that gain is counted. One that runs out of steps may have up to 50 meV left. The size correction (after Kumagai and Oba) uses a static permittivity of 66 to 86 by axis.", "An electron that might trap itself beside it wasn't sought. Only the nearest neighbours are listed, so longer bonds may be left out. In such a compound of Bi and Ta, HSE06's gap may be too wide as well as too narrow, and the levels' depths err with it. The edges' error also passes into the formation energies of charged states, and of those with a shallow or localised carrier."], "caution": "Some of these results are doubtful; see the notes after them.", "structure": {"cell": {"a": 25.136, "b": 5.553, "c": 5.558}, "sites": [["Sr", "4a", 0, 0.2479, 0], ["Bi", "8b", 0.1999, 0.2819, 0.0865], ["Ta", "8b", 0.0833, 0.2521, 0.4971], ["O", "4a", 0, 0.2068, 0.4828], ["O", "8b", 0.0675, 0.491, 0.7453], ["O", "8b", 0.0836, 0.0132, 0.2252], ["O", "8b", 0.1567, 0.317, 0.4772], ["O", "8b", 0.2502, 0.0203, 0.2954]], "relaxed_in": "r²SCAN", "starting_structure": "a measured one from the Crystallography Open Database"}, "values": {"host_band_gap_eV": 3.75, "stable_charges": [0, -2], "transition_levels": [{"charges": "0/-2", "above_valence_band_eV": 2.25, "below_conduction_band_eV": 1.5}], "formation_energy_with_fermi_level_at_valence_band_top_eV": {"0": 1.12, "-1": 3.55, "-2": 5.62}, "formation_energy_with_fermi_level_in_mid_gap_eV": 1.12, "growth_for_these_energies": {"favours_the_defect": "most", "chemical_potentials_from_elements_at_0_K_eV": {"Bi": -1.56, "Ta": -8.93}, "in_equilibrium_with": ["O₂ gas at 1000 K and 1 bar", "solid Sr₂Ta₂O₇ from the Materials Project", "solid Bi₂O₃ from the Materials Project"]}, "opposite_growth": {"chemical_potentials_from_elements_at_0_K_eV": {"Bi": 0.0, "Ta": -5.55}, "in_equilibrium_with": ["elemental Bi", "solid BiTaO₄ from the Materials Project", "solid SrTa₂O₆ from the Materials Project"], "adds_to_formation_energy_eV": 1.82}, "capture_of_a_carrier": {"charge_before": -2, "captures": "hole", "zero_phonon_line_eV": 2.07, "relaxation_energy_eV": 0.81, "mean_phonon_energy_meV": 71, "huang_rhys_factor": 11.4, "classical_barrier_to_nonradiative_capture_eV": 0.5, "emission_peak_if_radiative_eV": 1.27, "emission_width_at_300_K_eV": 0.6}}, "ground_state": {"method": "r²SCAN", "program": "our DFT code", "energy_above_hull_meV_per_atom": 0, "magnetic_order": "none"}, "notes_on_the_results": {"notes": ["Aligned by the mean electrostatic potential, HSE06's valence-band top lies 0.57 eV below r²SCAN's, and its conduction-band bottom 0.24 eV above r²SCAN's, whose gap is 2.93 eV with the supercell's settings. These values leave out spin–orbit coupling, which narrows the ground state's gap by 0.02 eV. Unless it is said below, a deep level stays put while those edges move, so its depth changes by that edge's shift.", "With r²SCAN, VASP also relaxed the states that are stable or nearly so in a larger supercell, of 252 atoms whose images lie 15.1 Å apart, and corrected them likewise. That changed their energies by 0.00 eV at +1 with the hole trapped, 0.00 eV at 0, +0.02 eV at −1 and +0.01 eV at −2. The results include those changes, while the structures, the relaxation that follows a capture and any other state's energy are the first cell's. Counting from the valence-band top, the first cell alone gave (+1/0) at 0.65 eV; (0/−2) at 2.24 eV. Not all of that is settled.", "The level (0/−2) takes more than one electron at once (negative U), and there the charge −1 lies 0.18 eV higher.", "At a charge of 0, it has 6 O at 2.04 to 2.13 Å, where Ta had 6 O at 1.88 to 2.11 Å. At a charge of −2, it has 6 O at 2.19 to 2.47 Å, where Ta had 6 O at 1.88 to 2.11 Å. At a charge of +1 the defect has the localised hole. 72% of its orbital is on one O, with 6% on another O nearby. The first O's 2 bonds to Ta, of 2.11 to 2.14 Å, lengthen by 0.14 Å, and its 4 bonds to Sr, of 2.53 to 3.01 Å, change by between −0.05 and +0.08 Å.", "At a charge of +2 it or the atoms near it can rearrange, but the best such structure that was found misses being stable by 0.39 eV where it comes nearest: it has 6 O at 2.01 to 2.29 Å, where Ta had 6 O at 1.88 to 2.11 Å, and one O atom has moved 1.2 Å off its site.", "At a charge of −2 the defect can capture a hole from the valence-band top, which frees 2.07 eV. The atoms then move, by 2.2 amu^½ Å in mass-weighted distance, and give 0.81 eV to phonons, so the emission peaks at 1.27 eV. Of that relaxation, 0.27 eV is the correction for the cell's size, mostly for the ions' polarisation beyond it. The motion and its forces are only those within the cell. By the forces that set off that motion, the phonons' mean energy is 71 meV, and so the Huang–Rhys factor is 11. That makes the band 0.56 eV wide at half its height in the cold, and 0.60 eV at 300 K. The two states' parabolas cross 0.50 eV up, which is the classical barrier to capture without light. Any error in HSE06's gap passes into these energies. This capture is at the level (−1/−2), 2.07 eV above the valence-band top and 1.68 eV below the conduction-band bottom. That isn't among the levels above, since the state at a charge of −1 misses being stable by 0.18 eV where it comes nearest. In that state, with one unpaired electron and 60% of the atoms' spin on three O and one Bi, it has 6 O at 2.14 to 2.31 Å, where Ta had 6 O at 1.88 to 2.11 Å. Stiff modes rule the phonons' mean energy, so the Huang–Rhys factor is a lower bound. The hole is taken from its band's edge, though by this method it first traps itself in this crystal, by 0.62 eV, which would lower the zero-phonon line by as much. In our tests in GaN, this method's emission peaks were 0.15 to 0.9 eV too low.", "A hole traps itself beside it by 0.65 eV, and in the perfect crystal by 0.62 eV, so the defect hardly binds it, and the energy and levels at a charge of +1 aren't counted.", "These numbers aren't settled, and are only for information. With the Fermi level at the valence-band top, the formation energy came out at 0.86 eV at a charge of +2 and 0.47 eV at +1. A localised carrier's energy is from an orbital of the distorted cell without it, and moves with its band edge from r²SCAN to HSE06. Counted from the valence-band top, the runs put the level (+1/0) at 0.65 eV.", "O₂ is taken as no richer than at 1000 K and 1 bar, and all else is at 0 K. With the Fermi level less than 0.94 eV below the conduction-band bottom its energy is below zero, so it would form until it had pushed the Fermi level back.", "The remaining notes are on the crystal's structure and ground state.", "Without spin–orbit coupling, a wide gap in r²SCAN of an oxide of Bi is typically within about 10% of the measured edge of absorption."]}, "run_times": {"this_property": ["Our DFT code, r²SCAN single point (28 atoms, 36 k-points): 13 s on 4 vCPUs (AMD EPYC).", "Our DFT code, HSE06 single point with band energies (28 atoms, 36 k-points, bands at 3 k-points): 3.7 min on 16 vCPUs (AMD EPYC).", "Our DFT code, r²SCAN single point with band energies (28 atoms, 72 k-points, bands at 4 k-points): 10 s on 16 vCPUs (AMD EPYC).", "Our DFT code, r²SCAN DFPT Γ-point phonons, permittivity and Born charges with their ground state (28 atoms, 48 k-points, further k-points of its own for the field's response): 2.9 min on 16 vCPUs (AMD EPYC).", "pydefect, finite-size charge corrections, 57 runs: 2 to 7 s each on 4 vCPUs, summing to 2.5 min.", "Its runs, timed or not, include those on the perfect crystal, and any on an element, but not those behind its hull of competing phases."]}}